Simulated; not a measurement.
{"material": "PdCu₃ on InP(110)", "family": "metallic compounds on III–V and II–VI semiconductors", "design": {"semiconductor": "InP", "face": "(110)", "contact": "PdCu3"}, "name": "PdCu₃ on InP(110)", "semiconductor": "InP", "semiconductor_face": "(110)", "contact": "PdCu3", "contact_structure": "relaxed from COD 5910109", "contact_space_group": "Pm-3m", "spin": "none, so any magnetic order is left out", "terminating_element": null, "segregated_element": null, "method": "Periodic cells of alternating semiconductor and contact, each with two interfaces and its own orientation of the contact, which takes the strain. The learned potential PET-MAD chose each cell's endings and arrangement. Our DFT code then relaxed all but the semiconductor's middle in r²SCAN (PAW, 480 eV). A barrier joins r²SCAN's Fermi level to the bulk's HSE06 band edges through the electrostatic potential in that middle, with spin–orbit coupling in the valence edge. It and the interface energy are means of the cell's two interfaces. The interface energy is against the bulk semiconductor and the strained contact, whose strain energy is the learned potential's, at the chemical potentials given, which are in the middle of any range that is left free, and against the pure element for any added atoms. That with no reservoir has each cell at the potentials that favour it least, of those that the two crystals allow. A relaxation has settled once its forces are under 0.12 eV/Å and the next step promises under 0.03 eV, or once they are under 0.35 eV/Å and two steps have gained under 0.03 eV.", "check_against_measurements": {"summary": "This method failed its comparison with measurements on such contacts. Against 47 published barriers of cleanly laid contacts on III–V crystals, nearly all pure metals and two on an antimony-covered face, it was 0.30 eV off (root mean square), and 0.19 eV too low on average. The difference between two contacts on one crystal was 0.22 eV off, which is worse than the 0.17 eV of predicting none, though the difference between two semiconductors under one metal did beat that. These compounds, the ordered alloys and interface energies are unchecked. So these values are this method's, and aren't known to be a real contact's.", "properties": {}}, "notes": ["every interface is clean and at 0 K; the search lets the outer 3 to 4 Å of each crystal mix, which for a reactive metal can take up most or all of the contact, as that may be only 11 Å thick", "the search is short and can miss the lowest arrangement, and the barriers have no image lowering or band bending", "the k-mesh is shifted to leave out the zone's centre, so states at a band's very edge aren't sampled; a negative barrier means that the Fermi level lies in the band, and its size is rough", "VASP supplied the band edges' small steps from the k-mesh to the true extrema, and the spin–orbit shift"], "caution": "Some of these results are doubtful; see the notes after them.", "electron_barrier_eV": 0.39, "hole_barrier_eV": 0.95, "hse06_band_gap_eV": 1.34, "interface_energy_J_per_m2": 0.61, "interface_energy_with_no_reservoir_J_per_m2": 0.72, "values_are": "means over the cells", "cells_without_a_result": 0, "barrier_standard_error_eV": 0.14, "barrier_standard_error_is": "from the 0.14 eV by which such a contact's cells usually scatter", "chemical_potentials_against_the_elements_eV": {"In": -0.38, "P": -0.38, "Pd": -0.2, "Cu": -0.07}, "cells": [{"contact_face": "(110)", "contact_strains_percent": [-1.6, -1.6], "area_angstrom2": 73.9, "formula": "Cu63In42P42Pd26", "electron_barrier_eV": 0.39, "hole_barrier_eV": 0.95, "interface_energy_J_per_m2": 0.61, "rough_electron_barriers_at_the_semiconductors_upper_and_lower_faces_from_the_field_in_its_middle_eV": [0.49, 0.28], "k_mesh": [4, 4, 1], "largest_force_eV_per_angstrom": 0.052, "relaxation_settled": true, "thickest_mixed_layer_angstrom": 1.6, "contact_atoms": 89, "contact_atoms_over_3.6_angstrom_from_the_semiconductors": 54, "structure_from_the_learned_potential": {"lattice_angstrom": [[4.174, 5.904, 0.0], [-8.349, 5.904, 0.0], [-3.764, -1.095, 43.535]], "species": ["Pd", "Cu", "Pd", "Pd", "Cu", "Pd", "Cu", "Cu", "Cu", "Cu", "Cu", "Cu", "Cu", "Cu", "Cu", "Cu", "Cu", "Pd", "Cu", "Cu", "Cu", "Pd", "Pd", "In", "P", "P", "In", "In", "Pd", "P", "Pd", "P", "In", "P", "In", "In", "P", "P", "In", "In", "In", "P", "P", "P", "P", "In", "In", "P", "In", "In", "In", "In", "P", "P", "P", "In", "In", "In", "P", "P", "P", "In", "In", "In", "P", "P", "P", "In", "In", "In", "P", "P", "P", "In", "In", "In", "P", "P", "P", "In", "In", "In", "P", "P", "P", "In", "P", "In", "P", "P", "In", "P", "In", "In", "P", "In", "P", "In", "P", "In", "P", "P", "In", "Pd", "P", "In", "Pd", "P", "In", "P", "In", "Pd", "Pd", "Cu", "Pd", "Cu", "Cu", "Cu", "Cu", "Cu", "Cu", "Cu", "Cu", "Cu", "Cu", "Pd", "Pd", "Cu", "Cu", "Cu", "Cu", "Pd", "Pd", "Cu", "Cu", "Cu", "Cu", "Cu", "Cu", "Cu", "Cu", "Cu", "Cu", "Cu", "Cu", "Pd", "Pd", "Pd", "Pd", "Cu", "Cu", "Cu", "Cu", "Cu", "Cu", "Cu", "Cu", "Cu", "Cu", "Cu", "Cu", "Pd", "Pd", "Pd", "Pd", "Cu", "Cu", "Cu", "Cu", "Cu", "Cu", "Cu", "Cu"], "cartesian_positions_angstrom": [[-4.251, 9.678, -17.92], [-4.27, 5.213, -17.917], [-6.352, 6.686, -17.902], [-0.076, 6.708, -17.892], [-2.154, 8.206, -17.896], [-2.176, 3.735, -17.878], [2.001, 5.225, -17.843], [-0.093, 2.258, -17.839], [-2.209, 6.032, -16.681], [-4.266, 7.501, -16.611], [4.035, 5.974, -16.601], [-0.008, 4.429, -16.576], [-2.128, 10.32, -16.56], [2.013, 3.002, -16.528], [1.963, 7.443, -16.499], [-0.099, 8.874, -16.472], [-6.364, 6.62, -15.332], [-4.215, 5.322, -15.305], [-2.074, 3.94, -15.294], [-4.212, 9.65, -15.294], [-0.198, 6.532, -15.284], [-0.136, 2.201, -14.998], [2.043, 5.27, -14.936], [-2.275, 8.009, -14.817], [-4.064, 11.698, -14.172], [-0.084, 4.462, -14.053], [-2.608, 1.912, -13.718], [-6.072, 8.687, -13.691], [-6.302, 4.494, -13.621], [-3.969, 4.168, -13.363], [-2.037, 5.721, -13.332], [-2.104, 7.665, -11.742], [-8.228, 5.947, -11.527], [-6.16, 7.482, -11.448], [-4.075, 5.995, -11.384], [-0.173, 5.92, -11.338], [2.051, 7.173, -11.338], [-4.108, 10.372, -9.434], [-2.061, 8.853, -9.432], [2.131, 3.036, -9.375], [-2.14, 2.903, -9.376], [-4.159, 4.447, -9.366], [-0.054, 4.361, -9.361], [-2.078, 7.388, -7.33], [-6.246, 7.409, -7.321], [-4.15, 11.82, -7.305], [-0.014, 5.89, -7.294], [2.081, 7.347, -7.289], [-4.17, 5.918, -7.281], [-2.087, 8.855, -5.218], [-6.262, 8.855, -5.218], [-2.087, 2.952, -5.218], [-4.174, 4.428, -5.218], [-4.174, 10.331, -5.218], [0.0, 4.428, -5.218], [-4.174, 5.904, -3.131], [-4.174, 11.807, -3.131], [0.0, 5.904, -3.131], [-2.087, 7.38, -3.131], [-6.262, 7.38, -3.131], [2.087, 7.38, -3.131], [-2.087, 8.855, -1.044], [-6.262, 8.855, -1.044], [-2.087, 2.952, -1.044], [-4.174, 4.428, -1.044], [-4.174, 10.331, -1.044], [0.0, 4.428, -1.044], [-4.174, 5.904, 1.044], [-8.349, 5.904, 1.044], [0.0, 5.904, 1.044], [-2.087, 7.38, 1.044], [-6.262, 7.38, 1.044], [2.087, 7.38, 1.044], [-2.087, 8.855, 3.131], [-6.262, 8.855, 3.131], [-2.087, 2.952, 3.131], [-4.174, 4.428, 3.131], [-4.174, 10.331, 3.131], [0.0, 4.428, 3.131], [-4.174, 5.904, 5.218], [-8.349, 5.904, 5.218], [0.0, 5.904, 5.218], [-2.087, 7.38, 5.218], [-6.262, 7.38, 5.218], [2.087, 7.38, 5.218], [-6.237, 8.892, 7.255], [-0.009, 4.427, 7.282], [-2.098, 2.955, 7.302], [-4.155, 10.357, 7.312], [-4.192, 4.401, 7.328], [-2.114, 8.824, 7.351], [-6.168, 7.364, 9.283], [-0.062, 5.978, 9.313], [-8.298, 5.972, 9.378], [2.073, 7.351, 9.373], [-4.168, 5.795, 9.486], [-2.165, 7.378, 9.504], [-6.094, 9.045, 11.163], [-0.019, 4.298, 11.183], [-2.111, 2.825, 11.512], [-4.112, 10.612, 11.586], [-4.248, 4.236, 11.584], [-2.273, 8.785, 11.7], [0.088, 0.455, 13.23], [-6.332, 7.647, 13.291], [0.296, 5.025, 13.52], [-3.948, 7.494, 13.588], [-1.749, 1.949, 14.001], [-4.424, 4.843, 14.104], [-1.92, 6.356, 14.176], [-3.914, 10.03, 14.77], [0.407, 2.653, 14.887], [-1.731, 8.61, 14.954], [0.374, 7.259, 15.066], [2.321, 5.644, 15.091], [-1.878, 4.138, 15.103], [-5.862, 6.916, 15.303], [-3.816, 7.749, 16.43], [2.367, 3.373, 16.432], [0.302, 4.814, 16.441], [-1.726, 1.98, 16.453], [-1.775, 6.334, 16.453], [-3.875, 3.454, 16.459], [0.309, 0.474, 16.458], [-5.89, 4.824, 16.488], [-3.866, 10.019, 17.686], [0.341, 7.084, 17.734], [0.325, 2.656, 17.741], [-1.767, 8.534, 17.744], [2.405, 5.606, 17.747], [-3.844, 5.62, 17.771], [-1.772, 4.146, 17.781], [-5.933, 7.074, 17.801], [-8.032, 6.326, 19.062], [-3.857, 3.388, 19.072], [-5.932, 9.304, 19.07], [-1.755, 6.352, 19.074], [-5.951, 4.85, 19.073], [-1.76, 1.918, 19.065], [-3.843, 7.83, 19.065], [0.325, 4.878, 19.072], [-3.851, 10.03, 20.36], [0.328, 7.085, 20.386], [-5.938, 7.079, 20.401], [-1.764, 4.128, 20.405], [-1.76, 8.554, 20.395], [2.412, 5.609, 20.386], [-3.85, 5.605, 20.394], [0.328, 2.652, 20.368], [-5.938, 4.864, 21.699], [-1.761, 1.919, 21.703], [-3.849, 7.82, 21.696], [0.321, 4.868, 21.701], [-3.849, 3.392, 21.711], [-8.024, 6.343, 21.691], [-1.76, 6.341, 21.712], [-5.939, 9.298, 21.695], [-1.762, 8.554, 23.021], [2.413, 5.61, 23.007], [-3.846, 5.604, 23.016], [0.322, 2.653, 22.997], [0.329, 7.087, 23.027], [-3.849, 10.032, 22.997], [-1.764, 4.126, 23.042], [-5.934, 7.08, 23.009], [-3.852, 3.388, 24.358], [-8.023, 6.347, 24.318], [-1.753, 6.342, 24.349], [-5.937, 9.298, 24.316], [-1.77, 1.915, 24.356], [-5.932, 4.862, 24.316], [0.323, 4.882, 24.326], [-3.844, 7.819, 24.332]]}, "structure_relaxed_in_r2scan": {"lattice_angstrom": [[4.174, 5.904, 0.0], [-8.349, 5.904, 0.0], [-3.769, -1.098, 43.572]], "species": ["Pd", "Cu", "Pd", "Pd", "Cu", "Pd", "Cu", "Cu", "Cu", "Cu", "Cu", "Cu", "Cu", "Cu", "Cu", "Cu", "Cu", "Pd", "Cu", "Cu", "Cu", "Pd", "Pd", "In", "P", "P", "In", "In", "Pd", "P", "Pd", "P", "In", "P", "In", "In", "P", "P", "In", "In", "In", "P", "P", "P", "P", "In", "In", "P", "In", "In", "In", "In", "P", "P", "P", "In", "In", "In", "P", "P", "P", "In", "In", "In", "P", "P", "P", "In", "In", "In", "P", "P", "P", "In", "In", "In", "P", "P", "P", "In", "In", "In", "P", "P", "P", "In", "P", "In", "P", "P", "In", "P", "In", "In", "P", "In", "P", "In", "P", "In", "P", "P", "In", "Pd", "P", "In", "Pd", "P", "In", "P", "In", "Pd", "Pd", "Cu", "Pd", "Cu", "Cu", "Cu", "Cu", "Cu", "Cu", "Cu", "Cu", "Cu", "Cu", "Pd", "Pd", "Cu", "Cu", "Cu", "Cu", "Pd", "Pd", "Cu", "Cu", "Cu", "Cu", "Cu", "Cu", "Cu", "Cu", "Cu", "Cu", "Cu", "Cu", "Pd", "Pd", "Pd", "Pd", "Cu", "Cu", "Cu", "Cu", "Cu", "Cu", "Cu", "Cu", "Cu", "Cu", "Cu", "Cu", "Pd", "Pd", "Pd", "Pd", "Cu", "Cu", "Cu", "Cu", "Cu", "Cu", "Cu", "Cu"], "cartesian_positions_angstrom": [[-4.251, 9.681, -17.948], [-4.273, 5.217, -17.929], [-6.351, 6.693, -17.93], [-0.084, 6.712, -17.924], [-2.154, 8.214, -17.91], [-2.182, 3.74, -17.914], [2.004, 5.229, -17.88], [-0.099, 2.257, -17.871], [-2.216, 6.035, -16.715], [-4.274, 7.509, -16.64], [4.037, 5.973, -16.629], [0.006, 4.417, -16.617], [-2.122, 10.341, -16.568], [2.012, 3.009, -16.553], [1.954, 7.446, -16.528], [-0.094, 8.894, -16.482], [-6.373, 6.648, -15.36], [-4.188, 5.37, -15.286], [-2.056, 3.962, -15.339], [-4.224, 9.639, -15.317], [-0.171, 6.521, -15.328], [-0.181, 2.164, -15.0], [2.067, 5.297, -14.939], [-2.279, 7.965, -14.824], [-4.048, 11.666, -14.161], [-0.059, 4.438, -14.119], [-2.619, 1.94, -13.714], [-6.105, 8.7, -13.696], [-6.267, 4.487, -13.719], [-3.949, 4.166, -13.351], [-1.951, 5.698, -13.296], [-2.137, 7.651, -11.71], [-8.255, 5.979, -11.533], [-6.176, 7.483, -11.444], [-4.085, 5.986, -11.39], [-0.193, 5.945, -11.272], [2.021, 7.183, -11.32], [-4.109, 10.375, -9.444], [-2.072, 8.833, -9.423], [2.141, 3.031, -9.373], [-2.155, 2.912, -9.368], [-4.18, 4.442, -9.366], [-0.053, 4.348, -9.336], [-2.085, 7.383, -7.315], [-6.246, 7.411, -7.315], [-4.15, 11.817, -7.318], [-0.015, 5.891, -7.291], [2.079, 7.35, -7.285], [-4.176, 5.913, -7.287], [-2.087, 8.855, -5.218], [-6.262, 8.855, -5.218], [-2.087, 2.952, -5.218], [-4.174, 4.428, -5.218], [-4.174, 10.331, -5.218], [0.0, 4.428, -5.218], [-4.174, 5.904, -3.131], [-4.174, 11.807, -3.131], [0.0, 5.904, -3.131], [-2.087, 7.38, -3.131], [-6.262, 7.38, -3.131], [2.087, 7.38, -3.131], [-2.087, 8.855, -1.044], [-6.262, 8.855, -1.044], [-2.087, 2.952, -1.044], [-4.174, 4.428, -1.044], [-4.174, 10.331, -1.044], [0.0, 4.428, -1.044], [-4.174, 5.904, 1.044], [-8.349, 5.904, 1.044], [0.0, 5.904, 1.044], [-2.087, 7.38, 1.044], [-6.262, 7.38, 1.044], [2.087, 7.38, 1.044], [-2.087, 8.855, 3.131], [-6.262, 8.855, 3.131], [-2.087, 2.952, 3.131], [-4.174, 4.428, 3.131], [-4.174, 10.331, 3.131], [0.0, 4.428, 3.131], [-4.174, 5.904, 5.218], [-8.349, 5.904, 5.218], [0.0, 5.904, 5.218], [-2.087, 7.38, 5.218], [-6.262, 7.38, 5.218], [2.087, 7.38, 5.218], [-6.234, 8.891, 7.259], [-0.005, 4.431, 7.283], [-2.097, 2.961, 7.304], [-4.156, 10.359, 7.301], [-4.194, 4.404, 7.321], [-2.116, 8.823, 7.354], [-6.158, 7.372, 9.286], [-0.057, 5.99, 9.308], [-8.29, 5.989, 9.355], [2.079, 7.365, 9.371], [-4.165, 5.781, 9.489], [-2.17, 7.38, 9.496], [-6.104, 9.056, 11.161], [-0.02, 4.317, 11.188], [-2.102, 2.824, 11.53], [-4.104, 10.605, 11.525], [-4.244, 4.243, 11.594], [-2.259, 8.782, 11.709], [0.082, 0.456, 13.175], [-6.31, 7.653, 13.282], [0.305, 4.982, 13.555], [-3.916, 7.484, 13.56], [-1.74, 1.926, 14.006], [-4.416, 4.851, 14.129], [-1.898, 6.353, 14.216], [-3.948, 10.016, 14.748], [0.409, 2.608, 14.893], [-1.738, 8.622, 14.96], [0.376, 7.276, 15.05], [2.322, 5.662, 15.121], [-1.858, 4.102, 15.11], [-5.848, 6.942, 15.294], [-3.813, 7.75, 16.441], [2.354, 3.377, 16.452], [0.304, 4.795, 16.451], [-1.718, 1.971, 16.48], [-1.79, 6.334, 16.479], [-3.879, 3.449, 16.465], [0.322, 0.473, 16.472], [-5.893, 4.84, 16.48], [-3.87, 10.019, 17.68], [0.33, 7.078, 17.729], [0.329, 2.645, 17.765], [-1.771, 8.542, 17.745], [2.399, 5.602, 17.77], [-3.852, 5.608, 17.776], [-1.77, 4.141, 17.798], [-5.923, 7.075, 17.796], [-8.027, 6.321, 19.068], [-3.865, 3.385, 19.07], [-5.93, 9.299, 19.079], [-1.756, 6.351, 19.085], [-5.952, 4.851, 19.077], [-1.766, 1.91, 19.073], [-3.842, 7.826, 19.07], [0.328, 4.873, 19.073], [-3.853, 10.028, 20.366], [0.329, 7.082, 20.392], [-5.944, 7.078, 20.409], [-1.765, 4.127, 20.409], [-1.761, 8.552, 20.393], [2.412, 5.606, 20.397], [-3.853, 5.601, 20.4], [0.322, 2.652, 20.378], [-5.942, 4.86, 21.7], [-1.766, 1.917, 21.712], [-3.851, 7.82, 21.702], [0.315, 4.87, 21.711], [-3.846, 3.385, 21.717], [-8.028, 6.345, 21.703], [-1.765, 6.341, 21.714], [-5.942, 9.295, 21.699], [-1.766, 8.555, 23.019], [2.41, 5.611, 23.015], [-3.853, 5.606, 23.018], [0.316, 2.653, 23.005], [0.32, 7.085, 23.039], [-3.854, 10.032, 23.006], [-1.771, 4.131, 23.044], [-5.94, 7.081, 23.024], [-3.86, 3.392, 24.364], [-8.022, 6.34, 24.335], [-1.758, 6.34, 24.36], [-5.941, 9.3, 24.331], [-1.777, 1.918, 24.364], [-5.934, 4.857, 24.318], [0.323, 4.88, 24.331], [-3.851, 7.822, 24.345]]}}], "notes_on_the_results": {"notes": ["in its cell the two crystals have mixed, so the interface isn't abrupt: the barrier there is that of the mixed layer found, and not of the contact's own crystal and face, and the interface energy includes the heat of that reaction, as far as this thin cell and short search let it go", "the search could add or remove atoms at the chemical potentials given, as if from a reservoir, and the interface energy includes what that gained; had the two crystals been their only source, with pure elements left over, the same cells would give 0.72 J/m², or less if those elements reacted in turn"]}, "run_times": ["structure search with the learned potential PET-MAD (173 atoms): 1,318 s on 16 vCPUs (AMD EPYC).", "r²SCAN relaxation in our DFT code (173 atoms): 228 s on 16 vCPUs (AMD EPYC).", "r²SCAN single point in our DFT code (173 atoms): 805 s on 60 vCPUs (Intel Xeon)."]}